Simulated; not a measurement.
{"formula": "AgAlTe2", "space_group": "I-42d", "property": "point defect", "of": {"defect": "Mn on Al's site"}, "method": {"name": "DD-RSH-CAM supercell at one k-point, with the atoms held where r²SCAN+rVV10 left them after a search in PBEsol, and corrected for its size", "program": "VASP 6.6.1, with our DFT code for the band gap and the permittivities, and pydefect 0.10.1 for the correction", "known_error": "Only four levels of V to Ni in semiconductors were checked, which were 0.5 eV from measured ones on average and up to 1.2."}, "notes": ["Charges from +4 to −2 were calculated, in a supercell of 48 atoms whose images lie 11.7 Å apart. There, at one mean-value k-point, away from Γ, VASP relaxed 34 defect structures with PBEsol, and then, with r²SCAN+rVV10, the best at each charge that the defect held. A relaxation stops, often at its first step in the second functional, once it is predicted to gain under 4 meV more in the first or 8 meV in the second, and that gain is counted. One that runs out of steps may have up to 50 meV left. The size correction (after Kumagai and Oba) uses a static permittivity of 9.3 to 9.4 by axis.", "VASP then ran DD-RSH-CAM on four of the defect's structures and on the perfect cell, with the atoms held. Those are the states that were stable in r²SCAN or might become so, and the hybrid hasn't tested any other charge. The valence-band top is the perfect cell's highest level, moved by r²SCAN's step from its k-point to the true top, and the gap of 2.5 eV is DD-RSH-CAM's by our DFT code. These values leave out spin–orbit coupling, which narrows the ground state's gap by 0.16 eV. DD-RSH-CAM's share of exact exchange falls from 100% at short range to 13% at long range, which is the inverse of the crystal's electronic permittivity, and is half way between at 0.4 Å.", "The remaining notes are on the crystal's structure and ground state.", "r²SCAN+rVV10 puts Cu's and Ag's filled d levels too high, so such a compound's gap is typically 0.6 to 1.1 eV too narrow, and can close.", "With spin–orbit coupling a gap in r²SCAN+rVV10 is usually too narrow, so it needn't be nearer the real one than the gap without."], "caution": "Some of these results are doubtful; see the notes after them.", "values": {"stable_charges": null, "transition_levels": null}, "structure": {"cell": {"a": 6.344, "c": 12.019}, "sites": [["Ag", "4a", 0, 0, 0], ["Al", "4b", 0, 0, 0.5], ["Te", "8d", 0.2706, 0.25, 0.125]], "relaxed_in": "r²SCAN+rVV10", "starting_structure": "a measured one from the Crystallography Open Database"}, "ground_state": {"method": "r²SCAN+rVV10", "program": "our DFT code", "energy_above_hull_meV_per_atom": 0, "magnetic_order": "none"}, "notes_on_the_results": {"notes": ["Its levels in DD-RSH-CAM aren't settled, since at a charge of 0 a carrier has a wide orbital, which in so small a cell gains up to 0.2 eV too much by exchange with itself.", "Counting from the valence-band top, the study from r²SCAN+rVV10's energies, in HSE06's gap of 2.1 eV, has (0/−1) at 0.19 eV. That puts (0/−1) 1.92 eV below HSE06's conduction-band bottom. Not all of that study's levels are settled.", "These further numbers aren't settled. By DD-RSH-CAM's own states, at +2, +1, 0 and −1, (0/−1) lies 0.29 eV above the valence-band top. The energy of so spread a hole depends on the cell. At its one k-point, the perfect crystal's highest filled level lies 0.28 eV below the valence-band top, and the hole gains up to 0.21 eV by exchange with itself."]}, "run_times": {"this_property": ["Our DFT code, r²SCAN DFPT permittivity and Born charges with their ground state (8 atoms, 75 k-points, 6×6×6 k-mesh for the density and further k-points of its own for the field's response): 1.7 min on 16 vCPUs (Intel Xeon).", "Our DFT code, RPA@r²SCAN dielectric matrix at one q-point with its ground state (8 atoms, 4 k-points, 1,009 empty bands, 150 eV screening cutoff): 32 s on 16 vCPUs (Intel Xeon).", "Our DFT code, DD-RSH-CAM single point (8 atoms, 75 k-points): 45 s on 16 vCPUs (AMD EPYC).", "Our DFT code, DD-RSH-CAM's screened stand-in single point with band energies (8 atoms, 75 k-points, bands at 4 k-points): 61 s on 16 vCPUs (AMD EPYC).", "Our DFT code, r²SCAN single point, 2 runs (8 atoms): 4 s (36 k-points) and 7 s (147 k-points) on 4 vCPUs (AMD EPYC).", "Our DFT code, r²SCAN single point with band energies, 3 runs (8 atoms): from 6 s (36 k-points, bands at 3 k-points) to 15 s (36 k-points, bands at 49 k-points) on 4 vCPUs (AMD EPYC), summing to 27 s.", "Our DFT code, HSE06 single point with band energies (8 atoms, 75 k-points, bands at 4 k-points): 1.8 min on 16 vCPUs (AMD EPYC).", "Our DFT code, r²SCAN DFPT Γ-point phonons, permittivity and Born charges with their ground state (8 atoms, 75 k-points, 6×6×6 k-mesh for the density and further k-points of its own for the field's response): 60 s on 16 vCPUs (AMD EPYC).", "pydefect, finite-size charge corrections, 37 runs: 2 to 3 s each on 4 vCPUs, summing to 78 s.", "Its runs, timed or not, include those on the perfect crystal, and the semilocal search for the defect's structures."]}}